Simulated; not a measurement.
{"formula": "Cu3Ge", "space_group": "I4/mmm", "property": "optical response and colour of a metal", "method": {"name": "r²SCAN", "program": "dft", "known_error": "In our tests on 21 metals, its reflectance near 633 nm missed the measured one by 4 percentage points in the median, but by 19 to 28 in copper, TiN and AuAl₂, and in an earlier test by 38 in VN."}, "notes": ["The spectrum is that of independent particles, without local fields or spin–orbit coupling. The free electrons' damping isn't calculated, but taken as 0.1 eV. The transitions between bands are smeared by 0.1 eV, and their lifetimes, which would smooth peaks and dips, are left out.", "A reflectance is a flat surface's at normal incidence, and the colour is that of its mirror reflection in daylight. They and ε are means over polarisations. The film is free-standing and has that mean ε, and the sunlight is AM1.5G. The sphere is far smaller than the wavelength, and a value for a range is a mean over photon energy. The dip is the lowest clear local minimum from 390 to 750 nm, and its place is only rough.", "r²SCAN puts the filled d bands of Cu too high, so any transitions from them begin too low, in a true metal by some tenths of an eV.", "The lowest plasmon is taken as the first energy at which ε₁ rises through zero with an ε₂ under 2, or under 5 if that zero is sharp. The strongest peak of energy loss can lie far higher. Over 8 eV ε₁ often grazes zero, so the plasmon can be many eV wide, and another zero could have counted. Its energy hasn't been tested against measurement."], "structure": {"cell": {"a": 3.682, "c": 7.299}, "sites": [["Cu", "2a", 0, 0, 0], ["Cu", "4d", 0, 0.5, 0.25], ["Ge", "2b", 0, 0, 0.5]], "relaxed_in": "r²SCAN", "starting_structure": "a calculated one from the Alexandria database"}, "values": {"unscreened_plasma_energy_of_free_electrons_eV": 7.27, "least_unscreened_plasma_energy_over_polarisations_eV": 6.64, "polarisation_of_plasmon_and_onset": "across c", "lowest_plasmon_eV": 17.28, "interband_onset_eV": null, "reflectance_percent": {"450 nm": 59, "550 nm": 63, "633 nm": 76, "650 nm": 77}, "permittivity_at_633_nm": {"ε1": -15, "ε2": 12}, "dip_in_reflectance": {"wavelength_nm": 510, "reflectance_percent": 55}, "interband_ε2": {"0.5 eV": 106, "0.75 eV": 62, "1 eV": 28, "1.25 eV": 16, "1.5 eV": 15, "2 eV": 10, "3 eV": 8.4, "5 eV": 7.5}, "plasmonic_quality_−ε1/ε2_at_633_nm": 1.3, "colour_CIELAB": {"L*": 84, "a*": 9, "b*": 6, "C*": 11}, "sunlight_absorbed_by_an_opaque_piece_percent": 25, "daylight_through_a_10_nm_film_percent": 35, "width_of_hyperbolic_range_eV": 0.0, "absorption_of_a_small_sphere_in_water_um2_per_um3": {"400 to 700 nm": 22, "700 to 1350 nm": 2.7}, "mean_interband_ε2_from_800_to_2500_nm": 41}, "ground_state": {"method": "r²SCAN", "program": "dft", "energy_above_hull_meV_per_atom": 40, "magnetic_order": "none"}, "notes_on_the_results": {"notes": ["The free electrons' plasma energy is 7.27 eV (7.6 across c and 6.6 along c). The plasmon is given for light polarised across c, where the crystal conducts best. With the transitions between bands, the lowest plasmon lies at 17.28 eV, where that polarisation's ε₁ rises through zero and ε₂, with the free electrons' part, is 0.67.", "Up to 8 eV, the mean ε₂ of the transitions between bands has a local peak of 12 at 2.6 eV. For light polarised across c, the ε₂ of the transitions between bands is already over 1 at 0.3 eV, the lowest energy that is looked at, so no onset is given. A clear window, in which it stays under 1 just above the plasmon, is looked for only where the plasmon lies under 5 eV.", "The absorption of a small sphere of it in water has no strong, clear peak between 0.5 and 5 eV, but rises to 67 μm² per μm³ by 5 eV. The sphere's plasmon needs ε₁ near −3.5 and a small ε₂.", "From 5.44 eV to 5.80 eV, ε₁ is negative for one polarisation and positive for another. But to count as hyperbolic it has to be larger in size than ε₂ in both, and no such range is 0.05 eV wide. Within that stretch it comes nearest at 5.68 eV, where ε is −2.1 + 7.3i across c and 0.70 + 7.1i along c.", "The remaining notes are on the crystal's structure and ground state.", "Another structure of this formula, one from the Materials Project in space group Pmmn, lies 24 meV per atom below the crystal."]}, "run_times": {"this_property": ["r²SCAN single point with independent-particle optics (4 atoms, 1,152 k-points, 288-point k-mesh for the optics, 53 bands, k·p interpolation between the k-points): 35 s on 4 vCPUs (Intel Xeon)."]}}